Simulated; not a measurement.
{"formula": "SnS", "space_group": "Cmcm", "property": "dielectric response", "method": {"name": "r²SCAN perturbation theory for the field, and r²SCAN+rVV10 finite displacements for the vibrations, at 0 K", "program": "dft", "known_error": "In our tests against measurements, in r²SCAN, electronic permittivities of main-group and closed-shell compounds were typically 4% too high (65 crystals)."}, "notes": ["In our tests on crystals that have gaps under 1.5 eV and no Pb or Bi, the electronic permittivity was up to 40% off.", "The indices and the reflectance, at normal incidence, hold well below the gap and above the vibrations, and the polarisability is by Clausius and Mossotti's relation. A single permittivity is a mean over directions, and the single index and the reflectance follow from the mean electronic permittivity. The principal indices are listed lowest first, and the birefringence is their spread.", "Tensors have x along a and y in the plane of a and b, and a Born tensor is that of the atom at its site's listed position, with a row for each direction of the field.", "The listed frequencies are harmonic, at Γ and transverse, with each degenerate set given once, and a negative one is imaginary. Stability away from Γ wasn't calculated.", "The values leave out spin–orbit coupling."], "caution": "Some of these results are doubtful; see the notes after them.", "structure": {"cell": {"a": 3.718, "b": 11.409, "c": 5.657}, "sites": [["Sn", "4c", 0, 0.1469, 0.25], ["S", "4c", 0, 0.8034, 0.25]], "relaxed_in": "r²SCAN+rVV10", "starting_structure": "a calculated one from the Materials Project"}, "values": {"static_permittivity": null, "electronic_permittivity": 7.4, "ionic_permittivity": null, "refractive_index": 2.72, "principal_refractive_indices": [2.276, 2.574, 3.223], "birefringence": 0.947, "reflectance_below_the_gap": 0.214, "electronic_polarisability_Å3_per_formula_unit": 9.75, "static_permittivity_tensor": null, "electronic_permittivity_tensor": [[6.63, 0, 0], [0, 5.18, 0], [0, 0, 10.4]], "born_charges_e": [{"site": "Sn", "mean": 2.77, "tensor": [[2.55, 0, 0], [0, 1.39, 0], [0, 0, 4.38]]}, {"site": "S", "mean": -2.77, "tensor": [[-2.55, 0, 0], [0, -1.39, 0], [0, 0, -4.38]]}], "infrared_active_frequencies_cm-1": [-50, 209, 294], "permittivity_that_each_adds": null, "other_optical_frequencies_cm-1": [41, 46, 81, 217, 232, 280], "highest_polar_longitudinal_frequency_cm-1": 314}, "measured": ["Measured on SnS (Pnma): electronic permittivity 14 (single crystal, along c, 300 K, oscillator fit to polarised far-infrared reflectivity).", "Measured on SnS (Pnma): electronic permittivity 19 (single crystal, along b, 300 K, oscillator fit to polarised far-infrared reflectivity).", "Measured on SnS (orthorhombic): refractive index 3.6 (single crystal, infrared, extrapolated to zero wavelength, excluding lattice and free-carrier parts, infrared reflection)."], "ground_state": {"method": "r²SCAN+rVV10", "program": "dft", "energy_above_hull_meV_per_atom": 112, "magnetic_order": "none"}, "notes_on_the_results": {"notes": ["Light that passes straight through the layers has indices of 2.574 and 3.223, which differ by 0.649. The least direct gap is only 1.31 eV in r²SCAN, whose gaps are usually too narrow, so the electronic permittivity and the figures that follow from it may be too large. In our tests r²SCAN's ε∞ was 7% above measurement in GaAs, but 29% in Cu₂O, whose band edge has d states.", "The static permittivity is too unsure to count as a result. A vibration at Γ is imaginary, at 50i cm⁻¹, so in r²SCAN+rVV10 the crystal would distort, unless zero-point motion or heat holds it. The ions' response holds only at a minimum. Moving the atoms along the vibration at 50i cm⁻¹ would lower the space group to Cmc2_1. From the electrons and the real vibrations alone, the static permittivity would be 11.5 along a, 5.90 along b and 10.4 along c, with a mean of 9.26.", "The lowest optical vibration's kinetic energy is 79% S and 21% Sn, and the highest one's 79% S and 21% Sn.", "The structure's symmetry forbids piezoelectricity.", "The remaining notes are on the crystal's structure and ground state.", "The crystal lies 112 meV per atom above another structure of this formula, a measured one (COD 8104281) in space group Pnma.", "At its size, the gap in r²SCAN+rVV10 is typically 20 to 40% too narrow, by our tests, and can be under half the real one."]}, "run_times": {"this_property": ["r²SCAN+rVV10 finite-difference Γ-point phonons with their ground state (4 atoms, 192 k-points): 12 s on 16 vCPUs (AMD EPYC).", "r²SCAN DFPT permittivity and Born charges with their ground state (4 atoms, 192 k-points, further k-points of its own for the field's response): 78 s on 4 vCPUs (Intel Xeon).", "Together these used 8.4 vCPU-minutes."]}}